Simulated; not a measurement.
{"formula": "SrZrV2O8", "space_group": "P-3m1", "property": "lattice thermal conductivity", "of": {"temperature_K": 300}, "method": {"name": "harmonic phonons by finite displacements in r²SCAN", "program": "Our DFT code for the forces and phonopy 4.13 for the interpolation, with our own scripts for the force constants and sums", "known_error": "In our tests of r²SCAN, 11 of 136 crystals with a measured structure had an imaginary mode, and in 7 crystals whose lowest mode was at 20i to 73i cm⁻¹, VASP's lay within 9 cm⁻¹ of it."}, "notes": ["The remaining notes are on the crystal's structure and ground state.", "In our tests on thirteen oxides of pentavalent V, the gap in r²SCAN was from 13% narrower than the measured one to 30% wider, and more often wider."], "caution": "Some of these results are doubtful; see the notes after them.", "values": {"conductivity_W_per_m_K": null}, "structure": {"cell": {"a": 5.61, "c": 6.902}, "sites": [["Sr", "1a", 0, 0, 0], ["Zr", "1b", 0, 0, 0.5], ["V", "2d", "1/3", "2/3", 0.2285], ["O", "2d", "1/3", "2/3", 0.9921], ["O", "6i", 0.1637, 0.8363, 0.3062]], "relaxed_in": "r²SCAN", "starting_structure": "a calculated one from the Alexandria database"}, "ground_state": {"method": "r²SCAN", "program": "our DFT code", "energy_above_hull_meV_per_atom": 18, "magnetic_order": "none"}, "notes_on_the_results": {"notes": ["No conductivity was calculated, since the Boltzmann equation needs every phonon to be real.", "There are imaginary modes at 4 of the 4 wavevectors that were calculated. The lowest calculated mode is 68i cm⁻¹ at A. It has 59% of its kinetic energy on Sr and 39% on O, and moves the atoms mostly perpendicular to c. Sr moves furthest. So the crystal would distort at 0 K, unless zero-point motion prevents it. Heat can make such a structure stable, which harmonic phonons can't show."]}, "run_times": {"this_property": ["Our DFT code, r²SCAN single point (12 atoms, 144 k-points): 12 s on 4 vCPUs (Intel Xeon).", "Our DFT code, r²SCAN single point, 41 runs: from 7 s (12 atoms, 144 k-points) to 41 s (24 atoms, 72 k-points) on 16 vCPUs, summing to 13 min.", "Our DFT code, r²SCAN DFPT permittivity and Born charges with their ground state (12 atoms, 4×4×4 k-mesh, further k-points of its own for the field's response): 7 s on 16 vCPUs (AMD EPYC).", "phonopy, phonon spectrum and thermal properties from given force constants (12 atoms): 9 s on 4 vCPUs (Intel Xeon).", "phonopy, phonon density of states from given force constants (12 atoms): 4 s on 4 vCPUs (Intel Xeon).", "Together these used 3.7 vCPU-hours."]}}